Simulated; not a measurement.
{"formula": "Rb2K3RuO6", "space_group": "C2/m", "property": "refractive index and optical absorption", "method": {"name": "r²SCAN by independent particles, moved to HSE06's gap, without excitons, local fields, phonons or spin–orbit coupling", "program": "dft", "known_error": "We have no test on magnets, and in our tests on 54 other crystals with direct gaps over 1.2 eV, it missed the refractive index measured below the gap by 3% on average."}, "notes": ["The onsets share the error of HSE06's gap. In our one test on a magnet of a 4d or 5d metal HSE06's gap was about 2 eV wider than the measured one, and in 44 magnetic insulators of 3d metals it missed by 0.7 eV on average.", "The remaining notes are on the crystal's structure and ground state.", "r²SCAN can choose the wrong magnetic order, or give one to a crystal that really has none."], "caution": "Some of these results are doubtful; see the notes after them.", "structure": {"cell": {"a": 6.533, "b": 11.317, "c": 6.122, "beta": 110.93}, "sites": [["Rb", "4g", 0, 0.1668, 0], ["K", "2c", 0, 0, 0.5], ["K", "4h", 0, 0.3392, 0.5], ["Ru", "2b", 0, 0.5, 0], ["O", "4i", 0.3267, 0, 0.1861], ["O", "8j", 0.1845, 0.3798, 0.198]], "relaxed_in": "r²SCAN", "starting_structure": "a calculated one from the Alexandria database"}, "values": {"refractive_index_at_long_wavelengths": 2.41, "electronic_permittivity": 5.81, "refractive_index_at_589_nm": 2.04, "refractive_index_at_589_nm_by_polarisation": {"along b": 1.48, "at 13° from a": 2.11, "at 34° from c": 2.42}, "birefringence_at_long_wavelengths": 0.471, "birefringence_at_589_nm": 0.947, "abbe_number": null, "onset_of_direct_absorption_at_1_per_μm_eV": 1.5, "onset_above_band_gap_eV": 0.05, "onset_of_direct_absorption_at_10_per_μm_eV": 1.5, "direct_absorption_at_589_nm_per_μm": 0, "efficiency_of_an_ideal_solar_cell_0.5_μm_thick_by_direct_absorption_percent": 23.2}, "ground_state": {"method": "r²SCAN", "program": "dft", "energy_above_hull_meV_per_atom": 80, "magnetic_order": "antiferromagnetic"}, "notes_on_the_results": {"notes": ["Every transition is moved up by 1.32 eV, which makes the least direct gap 1.50 eV, as in HSE06. The band gap in HSE06 is 1.45 eV, and without phonons nothing is absorbed between the two.", "The transition across r²SCAN's least direct gap is weak: its Kane energy 2|p|²/m is 0.02 eV, as a mean over polarisations. No transition at that point up to 3.0 eV higher has a mean Kane energy of 1 eV. But absorption is strong just above that gap, so the transition across the least direct gap doesn't describe the edge.", "The polarisations' onsets lie close together: their spread, from where one reaches 1 per μm to where all do, is 0.05 eV.", "Up to 9 eV, the mean ε₂, smoothed by 0.1 eV, has 6 peaks, of which the lowest in energy and the most prominent are 11 at 1.6 eV, 9.1 at 3.4 eV, 3.8 at 6.7 eV and 3.8 at 8.4 eV.", "The mean index rises by 0.8755 from 656 to 486 nm, for an Abbe number of 1.2, which doesn't count, since the crystal absorbs at or near those wavelengths.", "Sunlight (AM1.5G) offers 30.9 mA/cm² above the band gap of 1.45 eV, of which a film 500 nm thick on a mirror, with no reflection at its front, absorbs 22.0 by direct transitions. With only the radiative loss of a perfect absorber with that gap, a film's efficiency would be 23.2%. That is as uncertain as the absorption near the edge.", "The shift exceeds the gap that it corrects, so the strength of the absorption near the edge is uncertain. Where that absorption is strong, the index is uncertain too, even at long wavelengths. In a magnet one shift for all transitions is crude, and those within an ion's own shell, which colour many such crystals, are missing.", "HSE06 can hold up moments and open a false gap in a compound of a 4d or 5d metal that is really a metal, as many ruthenates and molybdates are.", "The remaining notes are on the crystal's structure and ground state.", "Without a U, the gap in r²SCAN of a compound with moments on an open d shell can be several times too narrow.", "The ground state leaves out spin–orbit coupling, which is strong on Ru, and can change or remove the moments, and with them the order and any gap."]}, "run_times": {"this_property": ["HSE06 single point with band energies (24 atoms, 24 k-points, bands at 8 k-points, spin-polarised): 4.0 min on 16 vCPUs (Intel Xeon).", "r²SCAN single point with independent-particle optics (24 atoms, 256 k-points, 192 bands, k·p interpolation between the k-points, spin-polarised): 2.5 min on 16 vCPUs (Intel Xeon).", "r²SCAN single point with independent-particle optics (24 atoms, 256 k-points, 1 k-point for the optics, 39 empty bands, spin-polarised): 63 s on 16 vCPUs (Intel Xeon).", "Together these used 2.0 vCPU-hours."]}}